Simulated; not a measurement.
{"formula": "LiV3O8", "space_group": "P2_1/m", "property": "relaxed structure and ground state", "method": {"name": "revPBE", "program": "dft", "in_general": "The crystal is relaxed with density functional theory in a plane-wave PAW code, using revPBE, a GGA functional, with spin. DFT starts from a learned potential's guess (PET-MAD or PET-OMat) where that lies near the starting structure, and from the starting structure too where the guess goes far. A few collinear magnetic orders are tried wherever a moment survives, and the relaxation keeps the starting symmetry unless such an order lowers it. All this is at 0 K, for perfectly ordered crystals, without zero-point energy, spin–orbit coupling, a Hubbard U or long-range dispersion forces."}, "values": {"volume_Å3_per_atom": 12.45, "density_g_per_cm3": 3.2, "formation_energy_eV_per_atom": -2.188, "band_gap_eV": 1.54, "least_direct_gap_eV": 1.85, "magnetic_order": "none"}, "structure": {"cell": {"a": 7.167, "b": 3.589, "c": 12.024, "beta": 104.91}, "sites": [["Li", "2e", 0.1789, 0.25, 0.1838], ["V", "2e", 0.6877, 0.25, 0.0372], ["V", "2e", 0.7292, 0.25, 0.3111], ["V", "2e", 0.8829, 0.25, 0.5835], ["O", "2e", 0.045, 0.25, 0.4261], ["O", "2e", 0.1866, 0.25, 0.6739], ["O", "2e", 0.3988, 0.25, 0.9615], ["O", "2e", 0.5092, 0.25, 0.2355], ["O", "2e", 0.6891, 0.25, 0.459], ["O", "2e", 0.7899, 0.25, 0.6931], ["O", "2e", 0.8104, 0.25, 0.9403], ["O", "2e", 0.8511, 0.25, 0.1712]], "relaxed_in": "revPBE", "starting_structure": "a calculated one from the Materials Project", "before_relaxation": {"space_group": "P2_1/m", "cell": {"a": 6.658, "b": 3.557, "c": 11.718, "beta": 104.44}, "sites": [["Li", "2e", 0.1839, 0.25, 0.1822], ["V", "2e", 0.6966, 0.25, 0.0385], ["V", "2e", 0.7292, 0.25, 0.307], ["V", "2e", 0.8699, 0.25, 0.5809], ["O", "2e", 0.0508, 0.25, 0.4286], ["O", "2e", 0.1827, 0.25, 0.6751], ["O", "2e", 0.3929, 0.25, 0.9582], ["O", "2e", 0.5001, 0.25, 0.2186], ["O", "2e", 0.6666, 0.25, 0.4515], ["O", "2e", 0.764, 0.25, 0.691], ["O", "2e", 0.8253, 0.25, 0.9375], ["O", "2e", 0.8752, 0.25, 0.1745]]}}, "notes_on_the_results": {"notes": ["Relaxed LiV₃O₈: space group P2_1/m, 24 atoms in the primitive cell, 12.45 Å³ per atom, 3.20 g/cm³", "Neighbours: Li has 6 O at 2.29 to 2.35 Å [LiO₆ octahedron, angles 78 to 103°]. V1 has 5 O at 1.63 to 2.04 Å [distorted VO₅ square pyramid]. V2 has 6 O (1 at 1.60 and 5 at 1.87 to 2.33 Å) [VO₆ octahedron, uneven bonds, angles 73 to 107°]. V3 has 6 O (4 at 1.62 to 1.88, 1 at 2.17 and 1 at 2.46 Å) [VO₆ octahedron, uneven bonds, angles 76 to 107°]. O1 has 4 V (2 at 1.88, 1 at 2.33 and 1 at 2.46 Å, the nearest two 145° apart). O2 has 3 V (2 at 1.89 and 1 at 2.17 Å, the nearest two 144° apart). O3 has 3 V (2 at 1.90 and 1 at 2.04 Å). O4 has 1 V at 1.60 Å and 1 Li at 2.29 Å. O5 has 2 V at 1.76 and 1.87 Å (122° apart). O6 and O7 have 1 V at 1.62 to 1.63 Å and 2 Li at 2.30 to 2.35 Å. O8 has 2 V at 1.73 and 2.09 Å (115° apart) and 1 Li at 2.32 Å. The shortest V–V distance is 3.17 Å, Li–V 3.45 Å and Li–Li 3.59 Å.", "Formation energy: −2.188 eV per atom, from bcc Li (space group Im-3m), bcc V (space group Im-3m) and O₂ molecules.", "Magnetism: no moments survive from a start with parallel spins.", "Band gap (revPBE): 1.54 eV, indirect, from a point near k = (0.5, 0.44, −0.5) to the zone-boundary point k = (0.5, 0, 0). The least direct gap is 1.85 eV, at the zone-boundary point k = (0.5, 0, 0). Here k is in the reciprocal axes of the conventional cell."]}, "run_times": {"this_calculation": ["The learned potential PET-OMat, first guess at the structure, which DFT may not use (24 atoms): 15 s on 4 vCPUs (AMD EPYC).", "revPBE single point (24 atoms, 40 k-points, spin-polarised): 47 s on 4 vCPUs (AMD EPYC).", "revPBE single point (24 atoms, 144 k-points): 12 s on 16 vCPUs (Intel Xeon).", "revPBE relaxation, 2 runs (24 atoms, 40 k-points): 8 s (2 steps) and 21 s (13 steps) on 16 vCPUs (Intel Xeon).", "revPBE single point with band energies, 2 runs (24 atoms, 40 k-points): 8 s (bands at 93 k-points) and 11 s (bands at 47 k-points) on 16 vCPUs (Intel Xeon).", "Together these used 20 vCPU-minutes."]}}